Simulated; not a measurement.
{"formula": "Ca5Si7", "space_group": "P-62m", "property": "plasma frequency and Fermi velocity", "method": {"name": "r²SCAN", "program": "The DFT code and BoltzTraP2 26.3.1", "known_error": "In our tests on 28 metals, its plasma frequencies missed the measured ones by 13% in the median and were mostly too high, most of all in the magnets Fe and FeSn, at 1.7 and 2.6 times the measured."}, "notes": ["BoltzTraP2 interpolated the bands from 192 irreducible k-points. The sums over the Fermi surface are at 300 K, without spin–orbit coupling. The plasma frequency is Drude's, unscreened. All electrons are taken to have one mean free path λ, which isn't calculated. Correlations that make electrons heavier are left out."], "structure": {"cell": {"a": 8.84, "c": 3.973}, "sites": [["Ca", "2c", "1/3", "2/3", 0], ["Ca", "3g", 0.2536, 0, 0.5], ["Si", "1a", 0, 0, 0], ["Si", "3f", 0.7312, 0, 0], ["Si", "3g", 0.5824, 0, 0.5]], "relaxed_in": "r²SCAN", "starting_structure": "a calculated one, made by putting other elements into a structure from the Materials Project or the Crystallography Open Database and relaxing it with the learned potential PET-OMat"}, "values": {"plasma_frequency_eV": 2.54, "rms_fermi_velocity_1e5_m_per_s": 4.8, "resistivity_times_mean_free_path_1e-16_ohm_m2": 37.6, "lowest_plasma_frequency_eV": 1.22, "highest_plasma_frequency_eV": 4.04, "resistivity_times_mean_free_path_along_best_axis_1e-16_ohm_m2": 15.3, "resistivity_times_mean_free_path_along_worst_axis_1e-16_ohm_m2": 138}, "ground_state": {"method": "r²SCAN", "program": "dft", "energy_above_hull_meV_per_atom": 27, "magnetic_order": "none"}, "notes_on_the_results": {"notes": ["The plasma frequency is 1.22 eV in the ab plane and 4.04 along c, with a root mean square of 2.54. On their own k-mesh, these sums have 0.24 states per eV and atom at the Fermi level.", "The resistivity times λ is 138 × 10⁻¹⁶ Ω m² in the ab plane and 15.3 along c, with a harmonic mean of 37.6."]}, "run_times": {"this_property": ["r²SCAN single point with band energies (12 atoms, 250 k-points, bands at 42 k-points): 26 s on 4 vCPUs (AMD EPYC).", "r²SCAN single point with band energies, 4 runs (12 atoms, 250 k-points): from 13 s (bands at 192 k-points) to 23 s (bands at 320 k-points) on 16 vCPUs (AMD EPYC), summing to 70 s.", "BoltzTraP2, band interpolation and Boltzmann transport, 3 runs (12 atoms, 6 bands): from 3 s (42 irreducible k-points) to 3 s (192 irreducible k-points) on 4 vCPUs (AMD EPYC), summing to 9 s.", "Together these used 21 vCPU-minutes."]}}